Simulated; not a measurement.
{"formula": "Rb3Sm2ErS6", "space_group": "C2/m", "property": "relaxed structure and formation energy", "method": {"name": "r²SCAN+rVV10", "program": "our DFT code"}, "notes": ["A learned potential took the relaxation's first steps, and DFT finished it. No distortion of lower symmetry was looked for, except any that an order of spins or orbitals brings, so the crystal may be unstable against one.", "The hull is built from a list of measured and predicted phases of these elements, in the same method. Most of those were relaxed by a learned potential and then loosely by DFT, which in a few left the potential's cell as it was.", "A label such as Rb1 counts that element's sites, in the structure's order.", "The formation energy is relative to bcc Rb, rhombohedral Sm, hcp Er (taken without spin, though weak 5d moments would lower that metal by about 20 meV per atom in r²SCAN with 4f frozen) and orthorhombic S₈.", "Our list of phases has no other structure of this formula, so none was compared.", "Sm and Er are calculated as trivalent, with their 4f electrons held in the core, so those moments and levels are left out. Their PAW files are pslibrary's, regenerated with an added f projector that was set by agreement with VASP.", "Holding 4f in the core leaves false steps in formation energy from one lanthanide to the next. The energy above the hull mostly cancels these steps. A frozen 4f shell overstates the lanthanides' contraction. In our r²SCAN tests against measured cells, insulators' volumes were typically 2% too large with Pr or Nd and 1 to 2% too small with Dy to Tm, against 0.5% too large with Y, La or Lu. Sm's empty 4f level may really lie below the conduction band, and narrow the gap.", "The gap in r²SCAN+rVV10 is usually too narrow, unless a real 4f level lies inside it."], "values": {"formation_energy_eV_per_atom": -2.162, "energy_above_hull_meV_per_atom": 3, "band_gap_eV": 2.56, "gap_is_direct": false, "least_direct_gap_eV": 2.9, "density_g_per_cm3": 4.6, "volume_Å3_per_atom": 27.56, "magnetic_order_without_4f_moments": "none", "dimensions_of_bonding": 3, "is_polar": false, "nearest_neighbours_Å": {"Er–S": 2.75, "Sm–S": 2.81, "Rb–S": 3.29}, "neighbours": {"Rb1": "6 S (4 at 3.29 and 2 at 3.35 Å) [RbS₆ octahedron, angles 75 to 105°]", "Rb2": "6 S (2 at 3.29, 2 at 3.30 and 2 at 3.34 Å) [RbS₆ octahedron, angles 75 to 104°]", "Sm": "6 S (2 at 2.81 and 4 at 2.82 Å) [SmS₆ octahedron, angles 84 to 95°]", "Er": "6 S at 2.75 Å [ErS₆ octahedron, angles 87 to 93°]", "S1": "1 Er at 2.75 Å, 2 Sm at 2.82 Å and 3 Rb (2 at 3.30 and 1 at 3.35 Å)", "S2": "1 Er at 2.75 Å, 2 Sm at 2.81 and 2.82 Å and 3 Rb (2 at 3.29 and 1 at 3.34 Å)"}, "lowest_mixture_of_other_formulas": [{"formula": "RbSmS2", "space_group": "R-3m", "share_of_atoms": 0.667, "formation_energy_eV_per_atom": -2.156, "structure_is_from": "the Materials Project"}, {"formula": "RbErS2", "space_group": "R-3m", "share_of_atoms": 0.333, "formation_energy_eV_per_atom": -2.182, "structure_is_from": "the Materials Project"}], "energy_above_that_mixture_meV_per_atom": 3}, "structure": {"cell": {"a": 7.081, "b": 12.265, "c": 7.973, "beta": 107.23}, "sites": [["Rb", "2a", 0, 0, 0], ["Rb", "4g", 0, 0.3319, 0], ["Sm", "4h", 0, 0.1666, 0.5], ["Er", "2d", 0, 0.5, 0.5], ["S", "4i", 0.2398, 0, 0.6959], ["S", "8j", 0.228, 0.3372, 0.6956]], "relaxed_in": "r²SCAN+rVV10", "before_relaxation": {"source": "a calculated one from the Alexandria database", "space_group": "C2/m", "cell": {"a": 7.153, "b": 12.389, "c": 8.064, "beta": 107.21}, "sites": [["Rb", "2a", 0, 0, 0], ["Rb", "4g", 0, 0.3323, 0], ["Sm", "4h", 0, 0.1666, 0.5], ["Er", "2d", 0, 0.5, 0.5], ["S", "4i", 0.2387, 0, 0.6938], ["S", "8j", 0.2275, 0.337, 0.6935]]}}, "notes_on_the_results": {"notes": ["Through its 6 S, Sm shares edges with 3 Sm and 3 Er. Through its 6 S, Er shares edges with 6 Sm. That count leaves out Rb.", "No moments survive from a start with parallel spins.", "The band gap is indirect, from Γ to the zone-boundary point k = (0, 1, 0). The least direct gap lies at a point near k = (0.5, 0.36, −0.47). Here k is in the reciprocal axes of the conventional cell."], "on_the_method": {"known_error": "On compounds with a large volume per atom in our tests, it missed measured formation enthalpies by 0.06 eV per atom and volumes by 1.7% on average. Its competing phases and elements may have used any of our builds. Put on one zero, their energies agreed within 0.13 meV per atom in nine of ten, but about one magnetic run in fifty ended in another state."}}, "run_times": {"relaxation_and_ground_state": ["The learned potential PET-OMat, first guess at the structure, which DFT may not use (12 atoms): 12 s on 4 vCPUs (AMD EPYC).", "Our DFT code, r²SCAN+rVV10 single point (12 atoms, 30 k-points, spin-polarised): 25 s on 4 vCPUs (Intel Xeon).", "Our DFT code, r²SCAN+rVV10 single point (12 atoms, 108 k-points): 17 s on 16 vCPUs (Intel Xeon).", "Our DFT code, r²SCAN+rVV10 relaxation (12 atoms, 30 k-points, 4 steps): 12 s on 16 vCPUs (Intel Xeon).", "Our DFT code, r²SCAN+rVV10 single point with band energies, 3 runs (12 atoms, 30 k-points): from 7 s (bands at 47 k-points) to 13 s (bands at 69 k-points) on 16 vCPUs (Intel Xeon), summing to 28 s.", "Together these used 18 vCPU-minutes."]}}